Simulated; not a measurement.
{"formula": "Ca", "space_group": "Fm-3m", "property": "sound speeds, the Debye temperature, and rough estimates of the thermal conductivity", "method": {"name": "Christoffel's equation for sound, starting from the crystal as relaxed in optB88-vdW", "program": "VASP 6.6.1", "run_in": "optB88-vdW", "by_quantity": ["Debye temperature, longitudinal speed of sound, transverse speed of sound: optB88-vdW, from the elastic constants"], "in_general": "The elastic constants, from strained cells in the ground state's own method, give the speeds and the Debye temperature. Cahill's model gives the conductivity of a glass, and Slack's formula a rough one for the crystal, with no scattering calculated and the anharmonicity guessed from Poisson's ratio. In our test on 51 measured crystals, with r²SCAN's elastic constants, Slack's was typically off by a factor of 2.6, either way. The ground state's own program gives the stresses. Our own scripts fit the elastic constants to them, and apply the published formulas."}, "structure": {"cell": {"a": 5.441}, "sites": [["Ca", "4a", 0, 0, 0]], "relaxed_in": "optB88-vdW", "starting_structure": "a measured one from the Crystallography Open Database"}, "values": {"longitudinal_sound_speed_of_a_polycrystal_in_km/s": 4.0, "shear_sound_speed_of_a_polycrystal_in_km/s": 2.04, "Debye_mean_of_the_sound_speeds_in_km/s": 2.24, "highest_sound_speed_in_any_direction_in_km/s": 4.35, "lowest_sound_speed_in_any_direction_in_km/s": 1.48, "acoustic_impedance_of_a_polycrystal_in_MRayl": 6.6, "Debye_temperature_from_the_elastic_constants_in_K": 195, "least_lattice_thermal_conductivity_at_300_K_by_Cahill's_model_in_W/(m_K)": 0.37, "lattice_thermal_conductivity_at_300_K_by_Slack's_formula_in_W/(m_K)": null}, "notes_on_the_results": {"notes": ["Sound, from the elastic constants by VASP's optB88-vdW: in a polycrystal 4.00 km/s lengthwise and 2.04 in shear, from a bulk modulus of 17.3 GPa, a shear modulus of 6.9 GPa and a density of 1.65 g/cm³. Its acoustic impedance is 6.6 MRayl.", "The three waves' speeds in km/s are 3.65, 2.52 and 2.52 along a. Over all directions they range from 1.48 to 4.35.", "Debye temperature: 195 K, from a mean speed of 2.24 km/s, which is over the single crystal's directions and weights the slowest waves most.", "Cahill's model gives 0.37 W/(m K) at 300 K for the conductivity that its lattice would have as a glass, which is roughly the least that it could have.", "In optB88-vdW it is a metal, whose electrons carry and scatter heat, so Slack's estimate is left out."]}, "run_times": {"this_calculation": ["The learned potential PET-OMat, finite-difference Hessian to precondition DFT's relaxation, 2 runs (1 atom): 1 s each on 4 vCPUs (AMD EPYC).", "VASP, optB88-vdW relaxation in a fixed cell for the elastic constants, 2 runs (1 atom, 21×21×21 k-mesh, 1 step): 61 to 81 s each on 16 vCPUs.", "Together these used 38 vCPU-minutes."]}}